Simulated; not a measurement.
{"formula": "ZnIn2S4", "space_group": "P-42m", "property": "relaxed structure and formation energy", "method": {"name": "r²SCAN", "program": "dft", "known_error": "On compounds other than oxides and halides in our tests, it missed measured formation enthalpies by 0.06 eV per atom and volumes by 1.6% on average. Its competing phases and elements may have used any of our builds. Put on one zero, their energies agreed within 0.13 meV per atom in nine of ten, but about one magnetic run in fifty ended in another state."}, "notes": ["A learned potential took the relaxation's first steps, and DFT finished it. No distortion of lower symmetry was looked for, except any that an order of spins or orbitals brings, so the crystal may be unstable against one.", "The hull is built from a list of measured and predicted phases of these elements, in the same method. Most of those were relaxed by a learned potential and then loosely by DFT, which in a few left the potential's cell as it was.", "The formation energy is relative to hcp Zn, tetragonal In and orthorhombic S₈.", "The gap in r²SCAN is typically 20 to 30% too narrow, by our tests."], "structure": {"cell": {"a": 5.578, "c": 5.421}, "sites": [["Zn", "1a", 0, 0, 0], ["In", "2f", 0.5, 0, 0.5], ["S", "4n", 0.2555, 0.2555, 0.223]], "relaxed_in": "r²SCAN", "before_relaxation": {"source": "a calculated one from the Alexandria database", "space_group": "P-42m", "cell": {"a": 5.617, "c": 5.479}, "sites": [["Zn", "1a", 0, 0, 0], ["In", "2f", 0.5, 0, 0.5], ["S", "4n", 0.2565, 0.2565, 0.2225]]}}, "values": {"formation_energy_eV_per_atom": -0.815, "energy_above_hull_meV_per_atom": 13, "cohesive_energy_eV_per_atom": 3.4, "band_gap_eV": 1.95, "gap_is_direct": true, "least_direct_gap_eV": 1.95, "density_g_per_cm3": 4.17, "volume_Å3_per_atom": 24.1, "magnetic_order": "none", "dimensions_of_bonding": 3, "is_polar": false, "nearest_neighbours_Å": {"Zn–S": 2.35, "In–S": 2.48}, "neighbours": {"Zn": "4 S at 2.35 Å [ZnS₄ tetrahedron, angles 105 to 118°]", "In": "4 S at 2.48 Å [InS₄ tetrahedron, angles 105 to 113°]", "S": "1 Zn at 2.35 Å and 2 In at 2.48 Å"}, "shortest_distances_of_other_pairs_Å": {"Zn–In": 3.89, "In–In": 3.94}, "lowest_mixture_of_other_formulas": [{"formula": "In2S3", "space_group": "I4_1/amd", "share_of_atoms": 0.714, "formation_energy_eV_per_atom": -0.767, "structure_is_from": "the Materials Project"}, {"formula": "ZnS", "space_group": "F-43m", "share_of_atoms": 0.286, "formation_energy_eV_per_atom": -0.982, "structure_is_from": "the Materials Project"}], "energy_above_that_mixture_meV_per_atom": 13}, "measured": ["Measured on ZnIn2S4 (hexagonal layered, P63mc): band gap 2.29 eV (powder, UV-Vis diffuse reflectance).", "Measured on ZnIn2S4 (hexagonal, P63mc): band gap 2.5 eV (powder, 300 K, UV-Vis diffuse reflectance).", "Measured on ZnIn2S4 (hexagonal, P63mc): band gap 2.4 eV (powder, UV-vis diffuse reflectance).", "Measured on ZnIn2S4 (layered): band gap 2.87 eV (300 K, E perpendicular to c, absorption).", "Measured on ZnIn2S4 ((III)a layered polytype, R3m): density 4.42 g/cm³.", "Measured on ZnIn2S4 (hexagonal, P63mc): optical gap 2.44 eV (powder, hydrothermal flower-like particles about 1 um across, approximate value, UV-vis diffuse reflectance).", "Measured on ZnIn2S4 (R3m): volume 22.65 Å³/atom (diffraction)."], "notes_on_the_results": {"notes": ["Through its 4 S, Zn shares corners with 8 In. Through its 4 S, In shares corners with 4 Zn and 4 In (In–S–In 105°).", "Another structure of this formula, one from the Materials Project in space group Fd-3m, lies 13 meV per atom below the crystal. That structure has a formation energy of −0.828 eV per atom and 21.5 Å³ per atom, and is listed with 14 atoms in its primitive cell. On its own mesh of k-points, that structure's gap is 1.9 eV in r²SCAN. The Materials Project or the COD lists a sample in that space group.", "The relaxed crystal is itself among the listed phases, one built by analogy with a form of ZnGa₂S₄.", "No moments survive from a start with parallel spins.", "The band gap is direct, at Γ."]}, "run_times": {"relaxation_and_ground_state": ["The learned potential PET-MAD, first guess at the structure, which DFT may not use (7 atoms): 9 s on 4 vCPUs (AMD EPYC).", "r²SCAN single point, 2 runs (7 atoms): 11 s (48 k-points, spin-polarised) and 16 s (250 k-points) on 4 vCPUs (Intel Xeon).", "r²SCAN relaxation (7 atoms, 48 k-points, 4 steps): 9 s on 4 vCPUs (Intel Xeon).", "r²SCAN single point with band energies, 2 runs (7 atoms, 48 k-points): 7 s (bands at 3 k-points) and 22 s (bands at 58 k-points) on 4 vCPUs (Intel Xeon).", "Together these used 4.9 vCPU-minutes."]}}